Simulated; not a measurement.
{"formula": "WO2F", "space_group": "C2/c", "property": "phonon spectrum", "method": {"name": "harmonic phonons by finite displacements in r²SCAN+U", "program": "The DFT code for the forces and phonopy 4.13 for the dynamical matrices, with our own scripts for the force constants, their interpolation and the sums", "known_error": "In our tests of r²SCAN on magnetic insulators, mostly with a U, the highest optical frequency at Γ, without any longitudinal shift, was typically 1% from the measured one and at worst 35% (17 crystals), and the entropy, which lacks the spins' part, up to 22% too low (4). Those tests had phonopy's usual interpolation, and not this one, which hasn't been tested against measurement. It's least sure for the softest sound waves, which it can make too stiff or too soft, and so for the displacements, above all in layers, chains or molecules."}, "notes": ["The force constants are from frozen waves at 6 distinct wavevectors, on a superlattice that is at least 10 Å across.", "The LO–TO splitting is from Born charges and ε∞ found by perturbation theory with PBEsol+U, on the crystal as relaxed in PBEsol+U, with a U of 6.2 eV on W, so the longitudinal modes and the highest frequency are less sure than the rest.", "The sums over the modes are given whether or not the crystal survives to each temperature, and leave out anharmonicity, thermal expansion and the spins' part.", "An instability between the calculated wavevectors could be missed, as could a weak one to a uniform strain.", "The Debye temperature is that of a Debye spectrum with the same mean frequency, and can lie far from the usual one, which rests on the sound waves.", "Wavevectors q are in the reciprocal axes of the conventional cell.", "The values leave out spin–orbit coupling.", "The remaining notes are on the crystal's structure and ground state.", "The gap in r²SCAN+U may be too narrow, but a U on Mo or W can also open a gap in a crystal that is really a metal.", "The magnetic orders were compared without spin–orbit coupling, which is strong on W, and can change which is lowest.", "r²SCAN+U can choose the wrong magnetic order, or give one to a crystal that really has none.", "A U can give moments to a compound with one d electron that really has none, as it does the metal SrVO₃, and VO₂, whose ions really pair."], "caution": "Some of these results are doubtful; see the notes after them.", "structure": {"cell": {"a": 9.743, "b": 5.394, "c": 5.4, "beta": 123.5}, "sites": [["W", "4c", 0.25, 0.25, 0], ["O", "8f", 0.2427, 0.0094, 0.7514], ["F", "4e", 0, 0.7282, 0.25]], "relaxed_in": "r²SCAN+U (U = 3 eV on W)", "starting_structure": "a calculated one from the Materials Project"}, "values": {"has_imaginary_modes": null, "highest_frequency_cm-1": 943, "optical_frequencies_at_gamma_cm-1": [21, 36, 43, 202, 202, 212, 222, 233, 279, 301, 303, 320, 320, 336, 444, 508, 588, 649, 649, 719, 937], "frequencies_at_zone_boundary_cm-1": {"q = (1/2, 1/2, 1/2)": [27, 47, 50, 82, 158, 186, 199, 222, 251, 264, 276, 312, 319, 327, 328, 354, 356, 367, 500, 603, 635, 636, 882, 888], "q = (1, 0, 0)": [40, 68, 68, 87, 157, 160, 172, 174, 186, 232, 235, 273, 277, 277, 315, 316, 415, 445, 493, 648, 648, 658, 722, 938], "q = (1/2, 1/2, 0)": [115, 130, 141, 149, 165, 177, 181, 186, 218, 220, 247, 254, 281, 288, 354, 354, 398, 399, 555, 556, 713, 713, 905, 906], "q = (1, 0, 1/2)": [120, 120, 145, 145, 174, 174, 185, 185, 219, 219, 254, 254, 281, 281, 353, 353, 398, 398, 556, 556, 713, 713, 905, 905], "q = (0, 0, 1/2)": [125, 125, 143, 143, 171, 171, 187, 187, 217, 217, 245, 245, 288, 288, 355, 355, 399, 399, 556, 556, 713, 713, 906, 906]}, "dispersion_cm-1": {"(ζ, 0, 0)": {"ζ = 0": [0, 0, 0, 21, 36, 43, 202, 202, 212, 222, 233, 279, 302, 303, 320, 320, 398, 444, 588, 647, 649, 652, 719, 937], "ζ = 1/4*": [22, 22, 42, 60, 70, 87, 197, 203, 208, 216, 223, 278, 300, 302, 320, 320, 400, 444, 577, 652, 654, 656, 723, 940], "ζ = 1/2*": [39, 42, 45, 118, 127, 142, 165, 192, 198, 213, 214, 276, 295, 297, 319, 319, 406, 445, 545, 656, 658, 660, 728, 943], "ζ = 3/4*": [41, 59, 59, 116, 157, 162, 170, 175, 177, 222, 223, 273, 286, 287, 316, 317, 412, 445, 509, 652, 652, 660, 725, 941], "ζ = 1": [40, 68, 68, 87, 157, 160, 172, 174, 186, 232, 235, 273, 277, 277, 315, 316, 415, 445, 493, 648, 648, 658, 722, 938]}, "(0, ζ, 0)": {"ζ = 0": [0, 0, 0, 21, 36, 43, 202, 211, 222, 232, 275, 285, 301, 320, 320, 336, 343, 444, 508, 588, 649, 719, 861, 937], "ζ = 1/4*": [30, 61, 69, 92, 104, 123, 212, 213, 223, 238, 260, 274, 285, 303, 338, 346, 362, 431, 508, 593, 668, 719, 880, 927], "ζ = 1/2*": [50, 116, 120, 155, 162, 172, 194, 207, 212, 235, 261, 264, 268, 277, 341, 367, 393, 402, 506, 596, 701, 705, 885, 913], "ζ = 3/4*": [72, 115, 123, 128, 152, 154, 176, 190, 192, 238, 256, 273, 279, 300, 312, 326, 396, 434, 499, 599, 669, 712, 787, 932], "ζ = 1": [40, 68, 68, 87, 157, 160, 172, 174, 186, 232, 235, 273, 277, 277, 315, 316, 415, 445, 493, 648, 648, 658, 722, 938]}, "(0, 0, ζ)": {"ζ = 0": [0, 0, 0, 21, 36, 43, 202, 212, 222, 233, 271, 279, 303, 311, 320, 320, 365, 444, 518, 588, 649, 719, 841, 937], "ζ = 1/8*": [36, 42, 51, 55, 64, 74, 206, 211, 222, 229, 270, 274, 300, 307, 325, 325, 367, 441, 520, 587, 656, 720, 847, 935], "ζ = 1/4*": [75, 84, 92, 96, 109, 124, 204, 215, 218, 220, 261, 266, 292, 302, 337, 338, 372, 432, 527, 581, 673, 723, 863, 931], "ζ = 3/8*": [108, 115, 124, 129, 147, 164, 190, 203, 218, 218, 247, 256, 286, 296, 348, 353, 381, 418, 540, 571, 695, 722, 884, 922], "ζ = 1/2": [125, 125, 143, 143, 171, 171, 187, 187, 217, 217, 245, 245, 288, 288, 355, 355, 399, 399, 556, 556, 713, 713, 906, 906]}}, "density_of_states": {"bin_width_cm-1": 50, "percent_of_modes": [1, 7, 9, 13, 11, 12, 10, 7, 3, 0, 4, 4, 1, 5, 3, 0, 1, 3, 4]}, "mean_frequency_cm-1": 350, "mean_frequency_by_element_cm-1": {"W": 199, "O": 447, "F": 307}, "debye_temperature_of_the_mean_frequency_K": 671, "widest_gap_cm-1": 48, "branch_groups": [{"branches": 18, "range_cm-1": [0, 445], "kinetic_energy_percent": {"O": 45, "W": 32, "F": 23}}, {"branches": 6, "range_cm-1": [493, 943], "kinetic_energy_percent": {"O": 65, "F": 32}}], "zero_point_energy_meV_per_atom": 65.1, "vibrational_free_energy_meV_per_atom": {"50 K": 65, "100 K": 63, "200 K": 53, "298 K": 35, "600 K": -57, "1000 K": -234}, "vibrational_entropy_J_per_K_mol_atoms": {"50 K": 1.5, "100 K": 5.5, "200 K": 14.1, "298 K": 21.1, "600 K": 36.1, "1000 K": 48.2}, "isochoric_heat_capacity_J_per_K_mol_atoms": {"50 K": 3.2, "100 K": 8.8, "200 K": 15.8, "298 K": 19.3, "600 K": 23.1, "1000 K": 24.2}, "isochoric_specific_heat_at_298_K_J_per_g_K": 0.328, "mean_on_site_force_constant_N_per_m": {"W": 589, "O": 249, "F": 145}, "rms_displacement_along_one_axis_at_298_K_Å": null, "rms_displacement_along_one_axis_at_0_K_Å": null, "rms_displacement_by_axis_at_298_K_Å": null}, "ground_state": {"method": "r²SCAN+U", "program": "dft", "energy_above_hull_meV_per_atom": 60, "magnetic_order": "antiferromagnetic"}, "notes_on_the_results": {"notes": ["For the interpolation, each force constant, apart from the dipoles' part, which is summed by Ewald's method, is shared among its pair's periodic images, with weights that fall as the seventh power of their distance, and the shares are then adjusted to meet Born and Huang's conditions of rotational invariance and zero stress. That leaves the modes at the superlattice's own wavevectors as they were calculated.", "The optical frequencies at Γ are without the shift of the longitudinal modes, which takes none above the highest.", "The zone's boundary is listed only where a wave doubles the cell. The softest mode there has 69% of its kinetic energy on F and 31% on O. F moves furthest.", "A mode at Γ or on the zone's boundary is too soft, beside the calculation's noise, to be sure of its frequency or that it's real, so the displacements are unsettled and may be far off, and the sums at 50 to 200 K are less sure than the rest.", "The forces are those of its calculated antiferromagnetic order at 0 K.", "The dispersion's lines are in the reciprocal axes of the conventional cell, and run from Γ up to the wave that doubles the primitive cell. A point with * is interpolated, which is least sure for the lowest branches, and can make a real mode imaginary, or an imaginary one real. At ζ = 0 the longitudinal modes have their shift for that direction.", "The remaining notes are on the crystal's structure and ground state.", "The crystal lies 60 meV per atom above another structure of this formula, one from the Materials Project in space group Imm2.", "The lowest calculated mixture of competing phases rests on the fitted energy of W, with which that metal's compounds are usually off by 0.1 eV for each of its atoms, and seldom by over 0.3. Alloys and other metal-rich compounds of W are left out in r²SCAN+U, and one of them might lower the mixture."]}, "run_times": {"this_property": ["r²SCAN+U single point, 18 runs (16 atoms, 256 k-points, spin-polarised): 40 s to 3.6 min each on 4 vCPUs, summing to 29 min.", "r²SCAN+U single point, 11 runs (spin-polarised): from 4 s (16 atoms, 256 k-points) to 5 s (32 atoms, 128 k-points) on one H100 GPU, summing to 51 s.", "r²SCAN+U single point, 35 runs (spin-polarised): from 25 s (16 atoms, 256 k-points) to 1.9 min (32 atoms, 128 k-points) on 16 vCPUs, summing to 33 min.", "PBEsol+U single point, 4 runs (16 atoms, spin-polarised): from 10 s (36 k-points) to 22 s (24 k-points, light settings) on 4 vCPUs, summing to 53 s.", "PBEsol+U search for the lowest filling of the orbitals, 2 runs (16 atoms, 12 k-points, spin-polarised, light settings): 7 to 29 s each on 4 vCPUs.", "PBEsol+U relaxation, 2 runs (16 atoms, spin-polarised): 36 s (150 k-points, 4 steps) and 38 s (36 k-points, 13 steps) on 4 vCPUs (Intel Xeon 6975P-C).", "PBEsol+U single point with band energies, 2 runs (16 atoms, 150 k-points, spin-polarised): 28 s (bands at 36 k-points) and 61 s (bands at 92 k-points) on 4 vCPUs (Intel Xeon).", "PBEsol+U DFPT permittivity and Born charges with their ground state (16 atoms, 75 k-points, further k-points of its own for the field's response, spin-polarised): 4.3 min on 4 vCPUs (Intel Xeon Platinum 8375C).", "phonopy, phonon spectrum and thermal properties from given force constants (8 atoms): 4 s on 4 vCPUs (Intel Xeon).", "phonopy, phonon spectrum and thermal properties from given force constants (8 atoms): 38 s on 1 vCPU (Intel Xeon).", "phonopy, phonon density of states from given force constants (8 atoms): 17 s on 1 vCPU (Intel Xeon).", "phonopy, phonon dispersion from given force constants (8 atoms): 1 s on 1 vCPU (Intel Xeon).", "Together these used 11 vCPU-hours and 51 s of an H100."]}}